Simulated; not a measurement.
{"formula": "Dy2Sn2O7", "space_group": "Fd-3m", "property": "phonon spectrum", "method": {"name": "harmonic phonons by finite displacements in r²SCAN", "program": "Our DFT code for the forces and phonopy 4.13 for the interpolation, with our own scripts for the force constants and sums", "known_error": "In our tests of r²SCAN on insulators without moments, the highest optical frequency at Γ, without any longitudinal shift, was typically 1.3% from the measured one (91 crystals) and the entropy at 298 K 1.2% (62), with nine in ten within about 6 and 4%, but one soft polar mode was 30% too low."}, "notes": ["The force constants are from frozen waves at 3 distinct wavevectors, on a superlattice that is at least 14 Å across.", "The LO–TO splitting is from Born charges and ε∞ found by perturbation theory in our DFT code with r²SCAN.", "The sums over the modes are given whether or not the crystal survives to each temperature, and leave out anharmonicity and thermal expansion.", "The sums also lack the part of the 4f electrons that are held in the core.", "An instability between the calculated wavevectors could be missed, as could a weak one to a uniform strain.", "The Debye temperature is that of a Debye spectrum with the same mean frequency, and can lie far from the usual one, which rests on the sound waves.", "The dispersion's lines are in the reciprocal axes of the conventional cell, and run from Γ up to the wave that doubles the primitive cell. A point with * is interpolated, which is least sure for the lowest branches, and can make a real mode imaginary. At ζ = 0 the longitudinal modes have their shift for that direction.", "Our tests of these vibrations against measurement had no crystal with a partly filled 4f shell in the core.", "The values leave out spin–orbit coupling.", "The remaining notes are on the crystal's structure and ground state.", "Dy is calculated as trivalent, with its 4f electrons held in the core, so their moment and levels are left out. Its PAW file is pslibrary's, regenerated with an added f projector that was set by agreement with VASP.", "The gap in r²SCAN is usually too narrow, but the 4f levels that are left out, above all Pr's and Tb's, can really lie inside a wide gap, and make the real one narrower still.", "The ground state's values with spin–orbit coupling are our DFT code's without it, plus the changes that VASP finds in r²SCAN, since our DFT code can't add it with our PAW files that hold 4f electrons in the core."], "values": {"has_imaginary_modes": false, "highest_frequency_cm-1": 769, "optical_frequencies_at_gamma_cm-1": [61, 61, 61, 98, 98, 100, 100, 100, 132, 132, 132, 164, 164, 164, 172, 172, 206, 206, 206, 235, 243, 243, 243, 276, 300, 300, 300, 308, 308, 308, 311, 311, 311, 348, 348, 348, 354, 354, 413, 413, 416, 416, 416, 433, 433, 433, 460, 496, 540, 540, 540, 561, 561, 561, 625, 625, 625, 712, 712, 712, 749, 749, 749], "frequencies_at_zone_boundary_cm-1": {"L": [62, 67, 67, 78, 78, 97, 97, 114, 114, 123, 127, 127, 152, 152, 158, 158, 176, 176, 184, 191, 198, 198, 204, 204, 211, 256, 257, 287, 287, 292, 303, 311, 311, 316, 333, 333, 345, 345, 396, 396, 396, 396, 401, 405, 405, 424, 430, 430, 471, 474, 528, 542, 542, 545, 561, 578, 578, 634, 634, 682, 683, 683, 712, 758, 758, 763], "X": [67, 67, 81, 81, 89, 89, 98, 98, 126, 126, 132, 132, 162, 162, 162, 162, 174, 174, 174, 174, 187, 187, 204, 204, 236, 236, 257, 257, 284, 284, 311, 311, 313, 313, 345, 345, 349, 349, 375, 375, 388, 388, 393, 393, 429, 429, 438, 438, 468, 468, 534, 534, 548, 548, 558, 558, 618, 618, 649, 649, 697, 697, 726, 726, 768, 768]}, "dispersion_cm-1": {"(ζ, 0, 0)": {"ζ = 0": [0, 0, 0, 61, 61, 61, 98, 98, 100, 100, 112, 132, 132, 136, 164, 164, 164, 172, 172, 206, 206, 235, 239, 243, 243, 243, 276, 300, 300, 301, 308, 308, 308, 311, 311, 311, 348, 348, 354, 354, 413, 413, 416, 416, 416, 421, 433, 433, 460, 496, 510, 540, 540, 540, 561, 561, 561, 625, 625, 699, 711, 711, 711, 749, 749, 749], "ζ = 1/2*": [51, 51, 68, 69, 69, 91, 96, 108, 109, 109, 129, 129, 136, 150, 155, 155, 170, 172, 179, 195, 195, 219, 223, 223, 236, 257, 263, 267, 294, 296, 301, 301, 313, 313, 328, 328, 350, 350, 367, 374, 398, 405, 405, 406, 422, 429, 430, 430, 465, 479, 532, 538, 538, 546, 560, 560, 590, 622, 622, 695, 703, 703, 708, 742, 760, 760], "ζ = 1": [67, 67, 81, 81, 89, 89, 98, 98, 126, 126, 132, 132, 162, 162, 162, 162, 174, 174, 174, 174, 187, 187, 204, 204, 236, 236, 257, 257, 284, 284, 311, 311, 313, 313, 345, 345, 349, 349, 375, 375, 388, 388, 393, 393, 429, 429, 438, 438, 468, 468, 534, 534, 548, 548, 558, 558, 618, 618, 649, 649, 697, 697, 726, 726, 768, 768]}, "(ζ, ζ, 0)": {"ζ = 0": [0, 0, 0, 61, 61, 61, 98, 98, 100, 100, 112, 132, 132, 136, 164, 164, 164, 172, 172, 206, 206, 235, 239, 243, 243, 243, 276, 300, 300, 301, 308, 308, 308, 311, 311, 311, 348, 348, 354, 354, 413, 413, 416, 416, 416, 421, 433, 433, 460, 496, 510, 540, 540, 540, 561, 561, 561, 625, 625, 699, 711, 711, 711, 749, 749, 749], "ζ = 1/2*": [65, 67, 71, 72, 82, 91, 103, 116, 117, 120, 126, 129, 142, 150, 154, 161, 165, 179, 181, 188, 189, 201, 209, 221, 223, 252, 266, 267, 286, 288, 303, 305, 316, 317, 335, 336, 344, 353, 376, 394, 395, 395, 399, 407, 413, 424, 431, 434, 470, 474, 532, 540, 541, 544, 558, 576, 579, 637, 637, 660, 688, 705, 710, 749, 759, 766], "ζ = 1": [67, 67, 81, 81, 89, 89, 98, 98, 126, 126, 132, 132, 162, 162, 162, 162, 174, 174, 174, 174, 187, 187, 204, 204, 236, 236, 257, 257, 284, 284, 311, 311, 313, 313, 345, 345, 349, 349, 375, 375, 388, 388, 393, 393, 429, 429, 438, 438, 468, 468, 534, 534, 548, 548, 558, 558, 618, 618, 649, 649, 697, 697, 726, 726, 768, 768]}, "(ζ, ζ, ζ)": {"ζ = 0": [0, 0, 0, 61, 61, 61, 98, 98, 100, 100, 112, 132, 132, 136, 164, 164, 164, 172, 172, 206, 206, 235, 239, 243, 243, 243, 276, 300, 300, 301, 308, 308, 308, 311, 311, 311, 348, 348, 354, 354, 413, 413, 416, 416, 416, 421, 433, 433, 460, 496, 510, 540, 540, 540, 561, 561, 561, 625, 625, 699, 711, 711, 711, 749, 749, 749], "ζ = 1/4*": [46, 46, 61, 70, 70, 84, 98, 98, 107, 107, 130, 130, 132, 147, 158, 160, 160, 176, 176, 202, 202, 222, 227, 227, 231, 250, 266, 287, 287, 294, 306, 308, 308, 315, 323, 323, 343, 343, 380, 380, 406, 406, 407, 411, 411, 424, 431, 431, 464, 482, 524, 541, 541, 542, 561, 570, 570, 628, 628, 690, 698, 698, 712, 754, 754, 757], "ζ = 1/2": [62, 67, 67, 78, 78, 97, 97, 114, 114, 123, 127, 127, 152, 152, 158, 158, 176, 176, 184, 191, 198, 198, 204, 204, 211, 256, 257, 287, 287, 292, 303, 311, 311, 316, 333, 333, 345, 345, 396, 396, 396, 396, 401, 405, 405, 424, 430, 430, 471, 474, 528, 542, 542, 545, 561, 578, 578, 634, 634, 682, 683, 683, 712, 758, 758, 763]}}, "density_of_states": {"bin_width_cm-1": 40, "percent_of_modes": [0, 6, 7, 9, 9, 6, 4, 9, 6, 7, 9, 3, 0, 7, 3, 3, 2, 4, 3, 2]}, "mean_frequency_cm-1": 344, "mean_frequency_by_element_cm-1": {"Dy": 121, "Sn": 224, "O": 441}, "debye_temperature_of_the_mean_frequency_K": 659, "widest_gap_cm-1": 21, "branch_groups": [{"branches": 48, "range_cm-1": [0, 439], "kinetic_energy_percent": {"O": 51, "Dy": 25, "Sn": 24}}, {"branches": 2, "range_cm-1": [460, 496], "kinetic_energy_percent": {"O": 99}}, {"branches": 4, "range_cm-1": [510, 549], "kinetic_energy_percent": {"O": 93}}, {"branches": 12, "range_cm-1": [558, 769], "kinetic_energy_percent": {"O": 97}}], "zero_point_energy_meV_per_atom": 63.9, "vibrational_free_energy_meV_per_atom": {"50 K": 64, "100 K": 62, "200 K": 52, "298 K": 34, "600 K": -57, "1000 K": -233}, "vibrational_entropy_J_per_K_mol_atoms": {"50 K": 1.6, "100 K": 5.5, "200 K": 13.8, "298 K": 20.8, "600 K": 35.9, "1000 K": 48.1}, "isochoric_heat_capacity_J_per_K_mol_atoms": {"50 K": 3.4, "100 K": 8.4, "200 K": 15.6, "298 K": 19.4, "600 K": 23.2, "1000 K": 24.3}, "isochoric_specific_heat_at_298_K_J_per_g_K": 0.316, "mean_on_site_force_constant_N_per_m": {"Dy": 184, "Sn": 458, "O": 212}, "rms_displacement_along_one_axis_at_298_K_Å": {"Dy": 0.073, "Sn": 0.052, "O": 0.075}, "rms_displacement_along_one_axis_at_0_K_Å": {"Dy": 0.032, "Sn": 0.028, "O": 0.054}}, "structure": {"origin_choice": 2, "cell": {"a": 10.385}, "sites": [["Dy", "16c", 0, 0, 0], ["Sn", "16d", 0.5, 0.5, 0.5], ["O", "8a", 0.125, 0.125, 0.125], ["O", "48f", 0.4119, 0.125, 0.125]], "relaxed_in": "r²SCAN", "starting_structure": "a calculated one from the Materials Project"}, "ground_state": {"method": "r²SCAN", "program": "our DFT code", "energy_above_hull_meV_per_atom": 0, "magnetic_order_without_4f_moments": "none"}, "notes_on_the_results": {"notes": ["The optical frequencies at Γ are without the shift of the longitudinal modes, which takes none above the highest.", "The zone's boundary is listed only where a wave doubles the cell. The softest mode there has 100% of its kinetic energy on Dy, and moves the atoms mostly across the wavevector. Dy moves furthest."]}, "run_times": {"this_property": ["Our DFT code, r²SCAN single point (22 atoms, 4×4×4 k-mesh): 11 s on 4 vCPUs (AMD EPYC).", "Our DFT code, r²SCAN single point, 19 runs: from 11 s (22 atoms, 4×4×4 k-mesh) to 39 s (44 atoms, 32 k-points) on 16 vCPUs (AMD EPYC), summing to 7.9 min.", "Our DFT code, r²SCAN DFPT permittivity and Born charges with their ground state (22 atoms, 3×3×3 k-mesh, 4×4×4 k-mesh for the field's response in a reduced basis): 91 s on 16 vCPUs (AMD EPYC).", "phonopy, phonon spectrum and thermal properties from given force constants (22 atoms): 4 s on 4 vCPUs (AMD EPYC).", "phonopy, phonon density of states from given force constants (22 atoms): 3 s on 4 vCPUs (AMD EPYC).", "phonopy, phonon dispersion from given force constants (22 atoms): 2 s on 4 vCPUs (AMD EPYC).", "Together these used 2.5 vCPU-hours."]}}